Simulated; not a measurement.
{"formula": "RbCr3S5", "space_group": "C2/m", "property": "surface energy and band edges", "of": {"face": "(1 0 0)", "terminations": ["Rb (out of RbS), with S (out of RbS) at 0.19 Å and Cr at 1.48 Å beneath it as cut", "Rb (out of RbS), with S (out of RbS) at 0.18 Å and Cr at 1.48 Å beneath it as cut"]}, "method": {"name": "r²SCAN on a slab, with HSE06 for the band edges that are marked so", "program": "dft"}, "notes": ["The cut isn't flat, but goes round some atoms.", "The cut breaks 13.9 Rb–S (3.28 to 3.71 Å) and 4.6 Cr–S (2.35 Å) bonds per nm², for the two new faces together.", "The slab's two sides differ, so its energy and stress are their means, and any pair of numbers is in the order of the terminations.", "The slab is bare and stoichiometric. A learned potential (PET-OMat) chose its cut and starting positions, from which r²SCAN relaxed it, with its middle held.", "The remaining notes are on the crystal's structure and ground state.", "r²SCAN can choose the wrong magnetic order, or give one to a crystal that really has none."], "caution": "Some of these results are doubtful; see the notes after them.", "values": {"mean_surface_energy_J_per_m2": null, "ionisation_energy_eV": null, "electron_affinity_eV": null}, "structure": {"cell": {"a": 19.538, "b": 3.533, "c": 12.197, "beta": 123.03}, "sites": [["Rb", "4i", 0.246, 0, 0.3332], ["Cr", "2a", 0, 0, 0], ["Cr", "2c", 0, 0, 0.5], ["Cr", "4i", 0.3363, 0, 0.1112], ["Cr", "4i", 0.486, 0, 0.731], ["S", "4i", 0.0755, 0, 0.8936], ["S", "4i", 0.0912, 0, 0.4175], ["S", "4i", 0.2427, 0, 0.8836], ["S", "4i", 0.4207, 0, 0.8476], ["S", "4i", 0.425, 0, 0.3494]], "relaxed_in": "r²SCAN", "starting_structure": "a calculated one from the Materials Project", "slab": {"atoms": 108, "thickness_A": 24.6, "surface_cell": {"a": 3.53, "b": 24.39, "gamma": 90.0}}}, "ground_state": {"method": "r²SCAN", "program": "dft", "energy_above_hull_meV_per_atom": 0, "magnetic_order": "antiferromagnetic", "kind_of_order_is_decided_in_this_method": false}, "notes_on_the_results": {"notes": ["The slab, or the cell that it's set against, may not have kept the crystal's state of spins and orbitals, since the slab has under a quarter of that cell's gap. So its figures are unreliable, and none is given as a value.", "The remaining notes are on the crystal's structure and ground state.", "The magnetic order is undecided, since the lowest states are too close to rank with confidence.", "In its magnetic order, a distortion shifts atoms by up to 0.03 Å, which is averaged out in the structure that is given.", "Without a U, the gap in r²SCAN of a compound with moments on an open d shell can be several times too narrow."], "on_the_method": {"known_error": "None applies, since it gives no value."}}, "run_times": {"this_property": ["The learned potential PET-OMat, first guess at the structure, which DFT may not use (36 atoms): 9 s on 4 vCPUs (Intel Xeon).", "The learned potential PET-OMat, screening and relaxations of candidate slabs, 4 runs: from 1.8 min (at most 96 atoms, 1 face) to 4.3 min (at most 200 atoms, 7 faces) on 16 vCPUs, summing to 12 min.", "r²SCAN single point, 26 runs (spin-polarised): from 16 s (36 atoms, 18 k-points) to 9.8 min (108 atoms, 48 k-points, cell with vacuum) on 16 vCPUs (AMD EPYC), summing to 81 min.", "r²SCAN single point, 2 runs (spin-polarised): 4.1 min (72 atoms, 192 k-points) and 11 min (144 atoms, 48 k-points, cell with vacuum) on 32 vCPUs.", "r²SCAN single point, 2 runs (spin-polarised): 4.2 min (36 atoms, 336 k-points) and 8.9 min (72 atoms, 48 k-points, cell with vacuum) on 16 vCPUs.", "r²SCAN single point (36 atoms, 80 k-points, spin-polarised): 4 s on one H100 GPU.", "r²SCAN relaxation in a fixed cell, 2 runs (72 atoms, spin-polarised, cell with vacuum): 1.8 min (5 k-points, 5 steps) and 4.8 min (22 k-points, 4 steps) on 16 vCPUs (AMD EPYC).", "r²SCAN relaxation in a fixed cell, 2 runs (spin-polarised, cell with vacuum, 5 steps): 6.3 min (108 atoms, 22 k-points) and 6.9 min (144 atoms, 12 k-points) on 32 vCPUs (AMD EPYC).", "r²SCAN relaxation in a fixed cell, 5 runs (spin-polarised, cell with vacuum): from 76 s (72 atoms, 5 k-points, 4 steps) to 4.8 min (108 atoms, 7 k-points, 5 steps) on 16 vCPUs (AMD EPYC), summing to 14 min.", "HSE06 single point with band energies (36 atoms, 12 k-points, bands at 5 k-points, spin-polarised): 96 s on 32 vCPUs (AMD EPYC).", "r²SCAN single point with band energies, 4 runs (spin-polarised): from 12 s (36 atoms, 12 k-points, bands at 1 k-point) to 14 min (144 atoms, 12 k-points, bands at 17 k-points, cell with vacuum) on 16 vCPUs (AMD EPYC), summing to 31 min.", "HSE06 single point, 4 runs (72 atoms, spin-polarised, cell with vacuum): from 12 min (5 k-points) to 15 min (6 k-points) on 16 vCPUs (AMD EPYC), summing to 54 min.", "Together these used 72 vCPU-hours and 4 s of an H100.", "These runs were for 6 cuts of its faces together."]}}